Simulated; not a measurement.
{"property": "core-level binding energies and their shifts (XPS)", "surface": "bare CoSi₂(111), ending in a Si–Co–Si trilayer", "species": "thiophene (thiophene), adsorbed whole. Its S is bonded to 1 Co of the surface; 2 of its C are each bonded to 1 Si of the surface.", "structure_from": "r²SCAN+rVV10 in our DFT code relaxed it, after a search with a learned potential. It's the lowest structure found in which the adsorbate stays whole, and its reactions, which may lead lower, weren't searched for. In that functional it lies at -1.46 eV from the clean slab and the free adsorbate.", "series": ["Core levels after adsorption of aromatic rings on bare CoSi₂(111), ending in a Si–Co–Si trilayer, changing the ring", "Core levels after adsorption of thiophene on bare silicides and aluminides, changing the compound"], "slab": "The slab was cut from the bulk crystal, with 3 Si–Co–Si trilayers. The lowest is held at the bulk's places. Here its cell has 54 Si, 27 Co, 4 C, S and 4 H in all, on 1.10 nm², which makes 0.91 of the added species per nm².", "definition": "A binding energy is the energy that takes one electron out of that atom's core shell, with the other electrons relaxed and the nuclei held, as in the main line of an X-ray photoelectron spectrum (XPS). It counts from the Fermi level. For a shift from a gas, the clean face's work function is added. A shift is this line less the other, so that a positive one is a higher binding energy. Its initial-state part is the change in the depth of the shell's Kohn–Sham level without a hole, and its final-state part is the rest, which is negative where the hole is better screened. Satellites, multiplets and vibrations are left out.", "method": "Plane-wave PAW DFT in VASP 6.6.1, in r²SCAN, RPBE and PBEsol, all on that one structure, with a cutoff of 450 eV, real-space projectors, Gaussian smearing of 0.15 eV, a shifted 3×3 mesh, and the Coulomb kernel cut off across the vacuum. The PAW files are Si_GW, Co, C, S_GW and H. Each energy is the difference of two self-consistent total energies, with and without the hole (ΔSCF). The hole is spherical and has no spin, and the rest of the core is frozen. The runs have no spin. The electron goes to the Fermi level. Our own classical correction, for a charge and its mirror image with the calculated dipole, takes out the repulsion of the hole's periodic images. Charges are Bader's, from critic2, and count the hole's own. They're only a rough guide to a shift, since a hole makes its atom's basin swell, and the border between two atoms of one element moves easily. So a species' gain of Bader electrons overstates what the hole draws from the slab, most of all where its atom is bonded to the surface. A bond here is a distance within about 0.4 Å of the sum of two covalent radii.", "scale": "The calculation gives only differences, so each functional is made to match one measured line of each element, which no shift depends on: S 2p3/2 at 170.2 eV in H2S gas (as given by Jolly, 1980); C 1s at 290.84 eV in CH4 gas (as given by Wang and Chong, 2025); Co 2p3/2 at 778.06 eV from the Fermi level in CoTe₂ (as given by Shelke et al., 2025); Si 2p3/2 at 107.1 eV in SiH4 gas (our estimate from the 107.3 eV that Ozaki et al., 2016 give for Si 2p, which we take for the doublet's centre).", "known_errors": "Our lab check was on faces of metals, clean and with atoms or small molecules. r²SCAN missed 19 measured shifts of the substrate's own top atoms by 0.07 eV on average, or 20% of their mean size (RPBE by 0.06 eV and PBEsol by 0.06 eV), and by 0.1 at most, and had the right sign in 15 of the 15 of 0.2 eV or more. It missed 34 binding energies by 0.20 eV on average, or 0.05% (RPBE by 0.26 eV and PBEsol by 0.27 eV), and by 0.7 at most. In a change of those from one species or surface to another it missed by 0.29 eV, or 23% of the changes' mean size. That met our own marks. It had no case like this one, with such a species on this sort of substrate, so these values' errors may be larger. The scale of Co is set in a metallic crystal, and carries over to other materials less well. On such scales r²SCAN's binding energies of gases were off from measurements by -0.1 to +0.1 eV for Sn, -1.2 to -0.3 eV for Ti, -1.1 to -0.3 eV for Cr, +0.3 to +0.4 eV for Fe and +0.2 to +0.9 eV for Co (at most 0.3%), and no other element was tested. A distance between such a line and another element's has that error too, and shifts between like compounds should be surer. On the molecules by which we chose the PAW files, r²SCAN's shifts differed on average from those of all-electron PySCF, whose whole core relaxes, by 0.29 eV for S (6%; 6 molecules; 0.05 eV in the final-state part alone), 0.05 eV for C (1%; 10 molecules; 0.03 eV in the final-state part alone), 0.04 eV for Co (5%; 2 molecules; 0.17 eV in the final-state part alone) and 0.18 eV for Si (7%; 6 molecules; 0.11 eV in the final-state part alone). In tests on Al, Cu or Ru, a line moved by 0.02 eV on average and 0.07 at most with the holes twice as far apart, at the same coverage (6 holes, in PBEsol); by 0.01 eV on average and 0.02 at most with a finer k-mesh (6 holes, in PBEsol); by 0.04 eV on average and 0.14 at most with a cutoff of 600 eV and exact projectors (6 holes, in r²SCAN). At the top of a tall species the holes' distance moved one by 0.11 eV. No thicker slab of a metal was tested. No shift of a surface species from a free molecule was checked against measurements, and such a one also has the error of the face's vacuum level. The lines are for this coverage, and include the field of the species in the other cells. In three PBEsol tests outside metals, a quarter of the coverage moved a line by 0.14 to 0.37 eV, or 14 to 27% of the species' change to the vacuum level. A line also depends on its structure: bonds 0.02 Å shorter moved one molecule's Hf 4f by 0.22 eV.", "substrate": {"about": "Its own lines are of a hole in a supercell of 81 atoms of the bulk crystal, at the slab's calculated lattice. The scales' crystals have lattices of their own, so even a pure metal's line can differ a little from the one that sets its scale.", "binding_energy_eV": {"Co 2p3/2": {"r²SCAN": 778.54, "RPBE": 778.61, "PBEsol": 778.59}, "Si 2p3/2": {"r²SCAN": 99.39, "RPBE": 99.5, "PBEsol": 99.58}}, "clean_face's_work_function_eV": {"r²SCAN": 5.29, "RPBE": 5.06, "PBEsol": 5.2}, "work_function_with_the_species_in_r²SCAN_eV": 4.34}, "lines": [{"line": "S 2p3/2", "atom": "S1", "which_is": "S in thiophene, bonded to 2 C, and to Co of the surface", "atoms_like_it_with_itself": 1, "bond_lengths_ang": {"C": [1.84, 1.84], "surface Co": [2.23]}, "height_over_the_clean_face's_outermost_heavy_atom_ang": 1.7, "binding_energy_eV": {"r²SCAN": 163.45, "RPBE": 163.51, "PBEsol": 163.56}, "shifts": [{"from": "free thiophene's S bonded to 2 C", "eV": {"r²SCAN": -1.1, "RPBE": -1.22, "PBEsol": -1.13}, "initial-state_part_in_r²SCAN_eV": 1.91, "final-state_part_in_r²SCAN_eV": -3.01}], "in_r²SCAN": {"bader_charge_without_and_with_the_hole_e": [0.01, -0.09], "species'_gain_of_bader_electrons_with_the_hole": 0.69, "correction_for_the_hole's_images_already_included_eV": -0.01}}, {"line": "C 1s", "atom": "C2", "which_is": "C in thiophene, bonded to H, C and S, and to Si of the surface", "atoms_like_it_with_itself": 2, "bond_lengths_ang": {"H": [1.09], "C": [1.48], "S": [1.84], "surface Si": [1.97]}, "height_over_the_clean_face's_outermost_heavy_atom_ang": 1.9, "binding_energy_eV": {"r²SCAN": 284.5, "RPBE": 284.54, "PBEsol": 284.64}, "shifts": [{"from": "free thiophene's C bonded to H, C and S", "eV": {"r²SCAN": -0.92, "RPBE": -1.04, "PBEsol": -0.98}, "initial-state_part_in_r²SCAN_eV": 1.74, "final-state_part_in_r²SCAN_eV": -2.66}], "in_r²SCAN": {"bader_charge_without_and_with_the_hole_e": [-0.58, -1.28], "species'_gain_of_bader_electrons_with_the_hole": 0.65, "correction_for_the_hole's_images_already_included_eV": -0.02}}, {"line": "C 1s", "atom": "C3", "which_is": "C in thiophene, bonded to H and 2 C", "atoms_like_it_with_itself": 2, "bond_lengths_ang": {"H": [1.08], "C": [1.34, 1.48]}, "height_over_the_clean_face's_outermost_heavy_atom_ang": 2.4, "binding_energy_eV": {"r²SCAN": 284.23, "RPBE": 284.22, "PBEsol": 284.32}, "shifts": [{"from": "free thiophene's C bonded to H and 2 C", "eV": {"r²SCAN": -0.93, "RPBE": -1.07, "PBEsol": -0.99}, "initial-state_part_in_r²SCAN_eV": 1.65, "final-state_part_in_r²SCAN_eV": -2.58}], "in_r²SCAN": {"bader_charge_without_and_with_the_hole_e": [-0.02, -1.22], "species'_gain_of_bader_electrons_with_the_hole": 0.65, "correction_for_the_hole's_images_already_included_eV": -0.03}}, {"line": "Co 2p3/2", "atom": "Co4", "which_is": "surface Co bonded to 7 Si, and to S of the species", "atoms_like_it_with_itself": 1, "bond_lengths_ang": {"Si": "2.29 to 2.38", "species S": [2.23]}, "height_over_the_clean_face's_outermost_heavy_atom_ang": -0.5, "binding_energy_eV": {"r²SCAN": 778.48, "RPBE": 778.55, "PBEsol": 778.54}, "shifts": [{"from": "the substrate's own line", "eV": {"r²SCAN": -0.06, "RPBE": -0.06, "PBEsol": -0.05}, "initial-state_part_in_r²SCAN_eV": 0.02, "final-state_part_in_r²SCAN_eV": -0.08}], "in_r²SCAN": {"bader_charge_without_and_with_the_hole_e": [-0.86, -0.63], "correction_for_the_hole's_images_already_included_eV": 0.0}}, {"line": "Si 2p3/2", "atom": "Si5", "which_is": "surface Si bonded to 3 Co and 2 Si, and to C of the species", "atoms_like_it_with_itself": 2, "bond_lengths_ang": {"Co": [2.26, 2.28, 2.36], "Si": [2.55, 2.56], "species C": [1.97]}, "height_over_the_clean_face's_outermost_heavy_atom_ang": 0.0, "binding_energy_eV": {"r²SCAN": 99.23, "RPBE": 99.33, "PBEsol": 99.43}, "shifts": [{"from": "the substrate's own line", "eV": {"r²SCAN": -0.16, "RPBE": -0.17, "PBEsol": -0.15}, "initial-state_part_in_r²SCAN_eV": -0.13, "final-state_part_in_r²SCAN_eV": -0.03}], "in_r²SCAN": {"bader_charge_without_and_with_the_hole_e": [0.98, -0.04], "correction_for_the_hole's_images_already_included_eV": 0.0}}], "agreement_of_the_functionals": {"shifts_whose_sign_they_agree_on": 4, "shifts_whose_sign_they_disagree_on": 0, "other_shifts_within_0.1_eV_of_zero_in_one_or_more": 1, "their_mean_span": "0.08 eV, or 13% of the shifts' mean size"}, "clean_face's_top_atoms'_binding_energies_in_r²SCAN_eV": ["Si bonded to 3 Co and 3 Si, 0.0 Å deep: 98.54", "Co bonded to 7 Si, 0.7 Å deep: 778.24", "Si bonded to 4 Co and 3 Si, 1.4 Å deep: 99.23", "Si bonded to 4 Co, 2.9 Å deep: 99.33"], "structure": {"about": "In Å, with z along the outward normal. The atoms with lines are numbered, and the rest of the species and the slab's nearest atoms follow.", "cell_ang": [[11.259, 0.0, 0.0], [-5.629, 9.75, 0.0], [0.0, 0.0, 21.0]], "atoms": ["S1 0.00 0.00 0.00", "C2 0.36 1.80 0.20", "C3 2.44 0.65 0.68", "Co4 -0.01 -0.01 -2.23", "Si5 2.02 -1.08 -1.68", "C 1.77 1.81 0.68", "C 1.74 -0.56 0.21", "H 2.21 2.75 0.98", "H 3.48 0.58 0.98", "H 1.80 -1.41 0.90", "H -0.35 2.26 0.88", "Si 0.08 2.29 -1.68", "Co 1.93 -3.22 -2.38", "Co 3.83 0.04 -2.51", "Si -1.95 -1.13 -1.74", "Si -1.82 1.11 -3.12", "Si 0.05 -2.14 -3.12", "Si 1.86 1.07 -3.04", "Si 0.05 0.02 -4.61", "Si 3.82 -2.17 -3.14", "Si 3.83 2.21 -1.87", "Co 1.95 3.29 -2.52"]}, "run_times": ["the ground state of a slab in VASP, in PBEsol and then RPBE and then r²SCAN (90 atoms): 1,339 s on 16 vCPUs (Intel Xeon).", "a core hole of a slab in VASP, in PBEsol and then RPBE and then r²SCAN, 5 runs (90 atoms): 892 to 1,846 s each on 16 vCPUs (AMD EPYC)."]}